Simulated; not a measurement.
{"formula": "W6MoCr", "space_group": "P4/mmm", "property": "optical response and colour of a metal", "method": {"name": "r²SCAN", "program": "dft", "known_error": "In our tests on 21 metals, its reflectance near 633 nm missed the measured one by 4 percentage points in the median, but by 19 to 28 in copper, TiN and AuAl₂, and in an earlier test by 38 in VN."}, "notes": ["The spectrum is that of independent particles, without local fields or spin–orbit coupling. The free electrons' damping isn't calculated, but taken as 0.1 eV. The transitions between bands are smeared by 0.1 eV, and their lifetimes, which would smooth peaks and dips, are left out.", "A reflectance is a flat surface's at normal incidence, and the colour is that of its mirror reflection in daylight. They and ε are means over polarisations. The film is free-standing and has that mean ε, and the sunlight is AM1.5G. The sphere is far smaller than the wavelength, and a value for a range is a mean over photon energy.", "The lowest plasmon is taken as the first energy at which ε₁ rises through zero with an ε₂ under 2, or under 5 if that zero is sharp. The strongest peak of energy loss can lie far higher. Over 8 eV ε₁ often grazes zero, so the plasmon can be many eV wide, and another zero could have counted. Its energy hasn't been tested against measurement.", "The remaining notes are on the crystal's structure and ground state.", "r²SCAN puts the magnetic metals Cr, Fe and Co too low in energy beside many of their compounds, so one that has been made can seem unstable, most of all where that element is among its competing phases."], "values": {"unscreened_plasma_energy_of_free_electrons_eV": 5.96, "polarisation_of_plasmon_and_onset": "none, as they are those of the mean ε", "lowest_plasmon_eV": 10.54, "interband_onset_eV": null, "reflectance_percent": {"450 nm": 56, "550 nm": 54, "633 nm": 53, "650 nm": 54}, "permittivity_at_633_nm": {"ε1": 4.4, "ε2": 23}, "interband_ε2": {"0.5 eV": 101, "0.75 eV": 56, "1 eV": 34, "1.25 eV": 29, "1.5 eV": 29, "2 eV": 23, "3 eV": 23, "5 eV": 23}, "colour_CIELAB": {"L*": 79, "a*": 0, "b*": -2, "C*": 2}, "sunlight_absorbed_by_an_opaque_piece_percent": 37, "daylight_through_a_10_nm_film_percent": 17, "width_of_hyperbolic_range_eV": 0.0, "absorption_of_a_small_sphere_in_water_um2_per_um3": {"400 to 700 nm": 9.9, "700 to 1350 nm": 4.6}, "mean_interband_ε2_from_800_to_2500_nm": 44}, "structure": {"cell": {"a": 4.43, "c": 6.269}, "sites": [["W", "1a", 0, 0, 0], ["W", "1d", 0.5, 0.5, 0.5], ["W", "4i", 0, 0.5, 0.2462], ["Mo", "1b", 0, 0, 0.5], ["Cr", "1c", 0.5, 0.5, 0]], "relaxed_in": "r²SCAN", "starting_structure": "a calculated one from the Open Quantum Materials Database"}, "ground_state": {"method": "r²SCAN", "program": "dft", "energy_above_hull_meV_per_atom": 73, "magnetic_order": "none"}, "notes_on_the_results": {"notes": ["The free electrons' plasma energy is 5.96 eV (6.0 across c and 5.9 along c). The mean ε₁ first rises through zero at 1.79 eV, but with an ε₂ of 23 that is too damped to count as a plasmon. The lowest zero that is sharp, or has little loss, is the plasmon at 10.54 eV.", "Up to 8 eV, the mean ε₂ of the transitions between bands has a local peak of 24 at 5.2 eV. It is already over 1 at 0.3 eV, the lowest energy that is looked at, so no onset is given. A clear window, in which it stays under 1 just above the plasmon, is looked for only where the plasmon lies under 5 eV.", "The absorption of a small sphere of it in water has no strong, clear peak between 0.5 and 5 eV, but rises to 23 μm² per μm³ by 5 eV. The sphere's plasmon needs ε₁ near −3.5 and a small ε₂.", "From 2.94 eV to 3.16 eV, ε₁ is negative for one polarisation and positive for another. But to count as hyperbolic it has to be larger in size than ε₂ in both, and no such range is 0.05 eV wide. Within that stretch it comes nearest at 2.97 eV, where ε is 0.45 + 23i across c and −0.47 + 24i along c."]}, "run_times": {"this_property": ["r²SCAN single point with independent-particle optics (8 atoms, 490 k-points, 245-point k-mesh for the optics, 136 bands, k·p interpolation between the k-points): 88 s on 4 vCPUs (AMD EPYC)."]}}